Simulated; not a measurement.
{"formula": "C10H5BrO3", "space_group": "P-1", "property": "Bader charges", "method": {"name": "r²SCAN+rVV10, with Bader's analysis of the density", "program": "our DFT code", "known_error": "In our tests on over 100 crystals, our DFT code's and VASP's mean charges of an element differed by 0.01 e in the median, and by about 0.3 e at most, in perchlorates, where our DFT code's match a calculation with all the electrons."}, "notes": ["Sites are numbered by element in the order of the structure's list, and are given only where an element's atoms differ by 0.05 e or more.", "A Bader charge is not an oxidation state: in a salt it's usually smaller, and in an alloy it also counts how the atoms share the space.", "Our own script averages the atoms' charges, and gives any maximum of the density on a bond between two like atoms of a non-metal or metalloid to those atoms.", "The remaining notes are on the crystal's structure and ground state.", "In a crystal of molecules, the gap in r²SCAN+rVV10 was typically 35 to 45% narrower than by G₀W₀ in our tests."], "structure": {"cell": {"a": 6.511, "b": 6.762, "c": 10.261, "alpha": 71.81, "beta": 85.69, "gamma": 71.64}, "sites": [["C", "2i", 0.0297, 0.1875, 0.3378], ["C", "2i", 0.0412, 0.3054, 0.6866], ["C", "2i", 0.0651, 0.2691, 0.8342], ["C", "2i", 0.0747, 0.7416, 0.9358], ["C", "2i", 0.1234, 0.7118, 0.0796], ["C", "2i", 0.1395, 0.2013, 0.1088], ["C", "2i", 0.1857, 0.7534, 0.7059], ["C", "2i", 0.1936, 0.1625, 0.2448], ["C", "2i", 0.2393, 0.7191, 0.8405], ["C", "2i", 0.266, 0.2203, 0.8885], ["H", "2i", 0.0699, 0.1659, 0.4429], ["H", "2i", 0.1277, 0.6384, 0.3523], ["H", "2i", 0.3613, 0.1163, 0.277], ["H", "2i", 0.4056, 0.6707, 0.8759], ["H", "2i", 0.4107, 0.21, 0.8282], ["O", "2i", 0.1936, 0.2768, 0.6106], ["O", "2i", 0.3079, 0.6766, 0.1212], ["O", "2i", 0.3078, 0.1833, 0.0199], ["Br", "2i", 0.4062, 0.7187, 0.5767]], "relaxed_in": "r²SCAN+rVV10", "starting_structure": "a measured one from the Crystallography Open Database"}, "values": {"mean_charges_e": {"C": 0.29, "H": 0.13, "O": -1.19, "Br": -0.02}, "charges_of_unlike_sites_e": {"C1": 0.01, "C2": 1.02, "C3": 0.0, "C4": -0.02, "C5": 1.02, "C6": 0.43, "C7": -0.1, "C8": 0.02, "C9": 0.02, "C10": 0.54, "H1": 0.13, "H2": 0.09, "H3": 0.11, "H4": 0.13, "H5": 0.18}, "mean_basin_volumes_Å3": {"C": 9.1, "H": 5.8, "O": 16.4, "Br": 33.7}}, "ground_state": {"method": "r²SCAN+rVV10", "program": "our DFT code", "energy_above_hull_meV_per_atom": 308, "magnetic_order": "none"}, "run_times": {"this_property": ["Our DFT code, r²SCAN+rVV10 single point with Bader charges (38 atoms, 120 k-points): 26 s on 16 vCPUs (Intel Xeon)."]}}